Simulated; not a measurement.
{"formula": "Sc2IrCu", "space_group": "P4/mmm", "property": "optical response and colour of a metal", "method": {"name": "r²SCAN", "program": "dft", "known_error": "In our tests on 21 metals, its reflectance near 633 nm missed the measured one by 4 percentage points in the median, but by 19 to 28 in copper, TiN and AuAl₂, and in an earlier test by 38 in VN."}, "notes": ["The spectrum is that of independent particles, without local fields or spin–orbit coupling. The free electrons' damping isn't calculated, but taken as 0.1 eV. The transitions between bands are smeared by 0.1 eV, and their lifetimes, which would smooth peaks and dips, are left out.", "A reflectance is a flat surface's at normal incidence, and the colour is that of its mirror reflection in daylight. They and ε are means over polarisations. The film is free-standing and has that mean ε, and the sunlight is AM1.5G. The sphere is far smaller than the wavelength, and a value for a range is a mean over photon energy.", "r²SCAN puts the filled d bands of Cu too high, so any transitions from them begin too low, in a true metal by some tenths of an eV.", "The lowest plasmon is taken as the first energy at which ε₁ rises through zero with an ε₂ under 2, or under 5 if that zero is sharp. The strongest peak of energy loss can lie far higher. Over 8 eV ε₁ often grazes zero, so the plasmon can be many eV wide, and another zero could have counted. Its energy hasn't been tested against measurement."], "structure": {"cell": {"a": 3.188, "c": 6.605}, "sites": [["Sc", "2g", 0, 0, 0.2475], ["Ir", "1c", 0.5, 0.5, 0], ["Cu", "1d", 0.5, 0.5, 0.5]], "relaxed_in": "r²SCAN", "starting_structure": "a calculated one from the Open Quantum Materials Database"}, "values": {"unscreened_plasma_energy_of_free_electrons_eV": 5.07, "least_unscreened_plasma_energy_over_polarisations_eV": 4.61, "polarisation_of_plasmon_and_onset": "along c", "lowest_plasmon_eV": 12.96, "interband_onset_eV": null, "reflectance_percent": {"450 nm": 36, "550 nm": 41, "633 nm": 50, "650 nm": 51}, "permittivity_at_633_nm": {"ε1": -3.1, "ε2": 10}, "interband_ε2": {"0.5 eV": 38, "0.75 eV": 30, "1 eV": 29, "1.25 eV": 24, "1.5 eV": 19, "2 eV": 9.7, "3 eV": 7.5, "5 eV": 14}, "plasmonic_quality_−ε1/ε2_at_633_nm": 0.31, "colour_CIELAB": {"L*": 71, "a*": 5, "b*": 8, "C*": 9}, "sunlight_absorbed_by_an_opaque_piece_percent": 43, "daylight_through_a_10_nm_film_percent": 43, "width_of_hyperbolic_range_eV": 0.0, "absorption_of_a_small_sphere_in_water_um2_per_um3": {"400 to 700 nm": 23, "700 to 1350 nm": 6.6}, "mean_interband_ε2_from_800_to_2500_nm": 27}, "ground_state": {"method": "r²SCAN", "program": "dft", "energy_above_hull_meV_per_atom": 35, "magnetic_order": "none"}, "notes_on_the_results": {"notes": ["The free electrons' plasma energy is 5.07 eV (4.6 across c and 5.9 along c). The plasmon is given for light polarised along c, where the crystal conducts best. That polarisation's ε₁ first rises through zero at 1.25 eV, but with an ε₂ of 18 that is too damped to count as a plasmon. The lowest zero that is sharp, or has little loss, is the plasmon at 12.96 eV.", "Up to 8 eV, the mean ε₂ of the transitions between bands has a local peak of 15 at 4.7 eV. For light polarised along c, the ε₂ of the transitions between bands is already over 1 at 0.3 eV, the lowest energy that is looked at, so no onset is given. A clear window, in which it stays under 1 just above the plasmon, is looked for only where the plasmon lies under 5 eV.", "At 633 nm, depending on the polarisation, it reflects 47% across c and 56% along c, a contrast of 9 points.", "Between 0.5 and 5 eV, a small sphere of it in water absorbs with its most prominent peak at 2.88 eV, where its cross-section for each volume is 25 μm² per μm³ and ε is 1.9 + 9.0i for the polarisation that absorbs most. By 5 eV that cross-section has risen further, to 40. The sphere's plasmon needs ε₁ near −3.5 and a small ε₂.", "From 2.15 eV to 2.46 eV, ε₁ is negative for one polarisation and positive for another, and that is the widest of several such stretches. But to count as hyperbolic it has to be larger in size than ε₂ in both, and no such range is 0.05 eV wide. Within that stretch it comes nearest at 2.32 eV, where ε is 1.6 + 9.5i across c and −1.3 + 7.8i along c.", "The remaining notes are on the crystal's structure and ground state.", "The crystal lies 35 meV per atom above another structure of this formula, one from the Materials Project in space group Fm-3m."]}, "run_times": {"this_property": ["r²SCAN single point with independent-particle optics (4 atoms, 968 k-points, 484-point k-mesh for the optics, 67 bands, k·p interpolation between the k-points): 35 s on 4 vCPUs (Intel Xeon)."]}}